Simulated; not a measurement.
{"formula": "PuTiO5", "space_group": "C2/m", "property": "relaxed structure and formation energy", "method": {"name": "r²SCAN", "program": "dft", "known_error": "On compounds of Pa to Cm in our tests, with or without rVV10, it missed over 50 measured formation enthalpies by 0.07 to 0.08 eV per atom and 147 volumes by 2.2% on average."}, "notes": ["A learned potential took the relaxation's first steps, and DFT finished it. No distortion of lower symmetry was looked for, except any that an order of spins or orbitals brings, so the crystal may be unstable against one.", "The values with spin–orbit coupling rest on a further run, with no atom moved and the spins started along c. All the others leave it out. With Pa to Cm we haven't tested the coupling's effect on the formation energy against measurement, and it can differ much between functionals and between programs.", "The hull is built from a list of measured and predicted phases of these elements, in the same method. Most of those were relaxed by a learned potential and then loosely by DFT, which in a few left the potential's cell as it was.", "In our tests the cohesive energies of 22 transition metals missed by 0.4 eV per atom on average, and a compound carries its elements' errors in proportion.", "In our tests the cohesive energies of Th to Cm missed by up to 1 eV per atom.", "The density takes Pu's mass number as 244.", "A label such as O1 counts that element's sites, in the structure's order.", "Our list of phases has no other structure of this formula, so none was compared.", "A partly filled 5f shell has several states in r²SCAN, and a calculation can end in one that is up to 0.1 eV per atom above the lowest, with another gap and another ranking of the magnetic orders. An order of the 5f electrons can distort a crystal far more here than it really does: in our tests it strained a cubic one by 3.5%.", "The moments on plutonium are the spins alone, without the orbital moment, which opposes the spin and is usually as large or larger. The real moments on plutonium, and their order, may be quite different, or they may vanish.", "Plutonium has no stable isotope, so this crystal is radioactive.", "Its gap is called direct or indirect in the zone of the magnetic cell, which is twice as large as the crystal's primitive cell and folds its bands. r²SCAN puts the filled 5f levels of plutonium too high and the empty ones too low, so the real gap may be much wider than r²SCAN's, as it was by 1.5 to 2 eV in our tests of three dioxides.", "r²SCAN can choose the wrong magnetic order, or give one to a crystal that really has none."], "values": {"formation_energy_eV_per_atom": -2.87, "energy_above_hull_meV_per_atom": 94, "cohesive_energy_eV_per_atom": 6.03, "band_gap_eV": 1.08, "gap_is_direct": false, "least_direct_gap_eV": 1.14, "density_g_per_cm3": 6.86, "volume_Å3_per_atom": 12.87, "magnetic_order": "antiferromagnetic", "kind_of_order_is_decided_in_this_method": true, "net_moment_μB_per_formula_unit": 0.0, "formation_energy_with_spin_orbit_eV_per_atom": -2.927, "band_gap_with_spin_orbit_eV": 1.06, "dimensions_of_bonding": 3, "is_polar": false, "nearest_neighbours_Å": {"Pu–O": 1.82, "Ti–O": 1.85}, "neighbours": {"Pu": "6 O (2 at 1.82 and 4 at 2.25 Å, the nearest two 180° apart)", "Ti": "6 O (2 at 1.85, 2 at 1.92 and 2 at 2.09 Å) [TiO₆ octahedron, uneven bonds]", "O1": "2 Ti at 1.85 Å (180° apart)", "O2": "1 Pu at 1.82 Å and 1 Ti at 2.09 Å", "O3": "1 Ti at 1.92 Å and 2 Pu at 2.25 Å"}, "shortest_distances_of_other_pairs_Å": {"Pu–Ti": 3.65, "Pu–Pu": 3.71, "Ti–Ti": 3.71}, "lowest_mixture_of_other_formulas": [{"formula": "PuO2", "space_group": "Fm-3m", "share_of_atoms": 0.429, "formation_energy_eV_per_atom": -3.581, "structure_is_from": "the Materials Project"}, {"formula": "TiO2", "space_group": "I4_1/amd", "share_of_atoms": 0.429, "formation_energy_eV_per_atom": -3.326, "structure_is_from": "the Materials Project"}, {"formula": "O2", "space_group": "C2/m", "share_of_atoms": 0.143, "formation_energy_eV_per_atom": -0.028, "structure_is_from": "the Materials Project"}], "energy_above_that_mixture_meV_per_atom": 94}, "structure": {"cell": {"a": 9.956, "b": 3.71, "c": 6.292, "beta": 129.17}, "sites": [["Pu", "2a", 0, 0, 0], ["Ti", "2d", 0, 0.5, 0.5], ["O", "2c", 0, 0, 0.5], ["O", "4i", 0.2322, 0, 0.2825], ["O", "4i", 0.4637, 0, 0.1614]], "relaxed_in": "r²SCAN", "before_relaxation": {"source": "a calculated one from the Alexandria database", "space_group": "Immm", "cell": {"a": 3.71, "b": 6.467, "c": 7.915}, "sites": [["Pu", "2a", 0, 0, 0], ["Ti", "2c", 0.5, 0.5, 0], ["O", "2d", 0.5, 0, 0.5], ["O", "4h", 0, 0.3019, 0.5], ["O", "4i", 0, 0, 0.2347]]}}, "notes_on_the_results": {"notes": ["The crystal's relaxation began in space group Immm with 7 atoms in the primitive cell, and didn't keep that symmetry.", "Through its 6 O, Pu shares edges with 2 Pu, and corners with 6 Ti. Through its 6 O, Ti shares corners with 6 Pu and 2 Ti (Ti–O–Ti 180°).", "The formation energy is relative to distorted δ-Pu (not its usual form, antiferromagnetic in r²SCAN, unlike the real metal), ω-Ti (lower in r²SCAN than its usual form) and O₂ molecules.", "The TiO₂ in the mixture lies 14 meV per atom below its usual form, which is in space group P4_2/mnm (COD 9001681)."]}, "run_times": {"relaxation_and_ground_state": ["The learned potential PET-OMat, first guess at the structure, which DFT may not use (7 atoms): 8 s on 4 vCPUs (AMD EPYC).", "r²SCAN single point, 15 runs: from 5 s (7 atoms, 144 k-points, light settings) to 74 s (14 atoms, 80 k-points, spin-polarised, light settings) on 4 vCPUs, summing to 5.4 min.", "r²SCAN single point, 10 runs (spin-polarised): from 16 s (14 atoms, 72 k-points, light settings) to 48 s (28 atoms, 48 k-points, light settings) on 16 vCPUs, summing to 5.0 min.", "r²SCAN relaxation, 2 runs (spin-polarised): 77 s (7 atoms, 432 k-points, 7 steps) and 3.1 min (14 atoms, 108 k-points, 14 steps) on 16 vCPUs (Intel Xeon).", "r²SCAN single point with band energies, 2 runs (14 atoms, 200 k-points, spin-polarised): 35 s (bands at 32 k-points) and 36 s (bands at 114 k-points) on 16 vCPUs (Intel Xeon).", "r²SCAN single point with band energies (14 atoms, 36 k-points, bands at 15 k-points, spin-polarised): 41 s on 4 vCPUs (Intel Xeon).", "r²SCAN+SOC single point with band energies (14 atoms, 36 k-points, bands at 15 k-points): 86 s on 16 vCPUs (Intel Xeon).", "Together these used 3.6 vCPU-hours."]}}